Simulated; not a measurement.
{"formula": "C22H32N4O4", "space_group": "P-1", "property": "band gap under pressure", "method": {"name": "r²SCAN+rVV10, from cells of slightly less and more volume with the shape and atoms relaxed, at 0 K", "program": "dft", "known_error": "In our tests of r²SCAN on nine mostly stiff crystals without moments, the gap's dE/d ln V was on average 1.0 eV from the measured one and its dE/dP 7 meV per GPa, though a soft crystal's error per GPa can be many times that."}, "notes": ["Its molecules, chains or layers are only weakly bound to one another, so the modulus, and any slope per GPa, is rough.", "The remaining notes are on the crystal's structure and ground state.", "In a crystal of molecules, the gap in r²SCAN+rVV10 was typically 35 to 45% narrower than by G₀W₀ in our tests."], "caution": "Some of these results are doubtful; see the notes after them.", "values": {"gap_slope_with_pressure_meV_per_GPa": 16.1, "gap_slope_with_log_volume_eV": -0.18, "least_direct_gap_slope_with_log_volume_eV": -0.33, "hydrostatic_bulk_modulus_GPa": 11.0}, "structure": {"cell": {"a": 4.97, "b": 8.796, "c": 12.317, "alpha": 105.65, "beta": 91.33, "gamma": 89.87}, "sites": [["C", "2i", 0.0477, 0.366, 0.3183], ["C", "2i", 0.0898, 0.8737, 0.8204], ["C", "2i", 0.0774, 0.808, 0.4448], ["C", "2i", 0.1302, 0.7158, 0.7666], ["C", "2i", 0.1299, 0.0462, 0.2106], ["C", "2i", 0.1837, 0.6435, 0.3999], ["C", "2i", 0.2653, 0.2867, 0.3503], ["C", "2i", 0.3048, 0.128, 0.2972], ["C", "2i", 0.3482, 0.3596, 0.0071], ["C", "2i", 0.352, 0.5116, 0.1028], ["C", "2i", 0.3881, 0.3961, 0.8946], ["H", "2i", 0.1414, 0.1873, 0.552], ["H", "2i", 0.1998, 0.4398, 0.6233], ["H", "2i", 0.1493, 0.8805, 0.3919], ["H", "2i", 0.1598, 0.8575, 0.53], ["H", "2i", 0.1591, 0.2955, 0.0055], ["H", "2i", 0.2265, 0.9367, 0.8873], ["H", "2i", 0.1836, 0.5869, 0.0915], ["H", "2i", 0.2194, 0.4703, 0.8804], ["H", "2i", 0.2164, 0.1899, 0.8013], ["H", "2i", 0.3027, 0.655, 0.7899], ["H", "2i", 0.3419, 0.8476, 0.1776], ["H", "2i", 0.3258, 0.485, 0.1836], ["H", "2i", 0.4137, 0.274, 0.7279], ["H", "2i", 0.4017, 0.3477, 0.4175], ["H", "2i", 0.4753, 0.0669, 0.3221], ["H", "2i", 0.5108, 0.281, 0.0199], ["O", "2i", 0.1603, 0.8924, 0.157], ["O", "2i", 0.4294, 0.6196, 0.3912], ["N", "2i", -0.0029, 0.5279, 0.3691], ["N", "2i", 0.3945, 0.2479, 0.8031]], "relaxed_in": "r²SCAN+rVV10", "starting_structure": "a measured one from the Crystallography Open Database"}, "ground_state": {"method": "r²SCAN+rVV10", "program": "dft", "energy_above_hull_meV_per_atom": 117, "band_gap_eV": 3.5, "magnetic_order": "none"}, "notes_on_the_results": {"notes": ["With 2% less and more volume (steps of 0.02 in ln V), and the shape and atoms relaxed, the pressure changes by +0.24 and −0.20 GPa, which is a bulk modulus of 11.0 GPa. Each 1% of volume changes a by 0.25%, b by 0.26% and c by 0.53%, and the angles too.", "The r²SCAN+rVV10 gap changes by +5 meV when squeezed and by −2 meV when stretched, so dE/d ln V is −0.18 eV and dE/dP is 16.1 meV per GPa. The two sides differ, so that slope is rough.", "The least direct gap changes by +8 meV when squeezed and by −5 meV when stretched, so its dE/d ln V is −0.33 eV and its dE/dP is 29.7 meV per GPa.", "A slope of under 1 eV in the volume is within the method's error, so even its sign is unsure.", "The remaining notes are on the crystal's structure and ground state.", "Its volume ends 5% smaller than in the measured structure from which it began. The calculation leaves out thermal and zero-point expansion."]}, "run_times": {"this_property": ["r²SCAN+rVV10 relaxation in a fixed cell, 11 runs (62 atoms, 90 k-points): from 55 s (7 steps) to 3.2 min (10 steps) on 16 vCPUs (Intel Xeon), summing to 19 min.", "r²SCAN+rVV10 single point with band energies, 3 runs (62 atoms, 24 k-points): from 15 s (bands at 44 k-points) to 22 s (bands at 45 k-points) on 16 vCPUs (Intel Xeon), summing to 58 s.", "Together these used 5.2 vCPU-hours."]}}